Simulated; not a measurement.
{"formula": "SrMgF4", "space_group": "P2_1", "property": "relaxed structure and ground state", "method": {"name": "MS2", "program": "VASP 6.6.1", "in_general": "The crystal is relaxed with density functional theory in VASP, a plane-wave PAW code, using MS2, a meta-GGA functional, with spin. DFT starts from a learned potential's guess (PET-MAD or PET-OMat) where that lies near the starting structure, and from the starting structure too where the guess goes far. A few collinear magnetic orders are tried wherever a moment survives, and the relaxation keeps the starting symmetry unless such an order lowers it. All this is at 0 K, for perfectly ordered crystals, without zero-point energy, spin–orbit coupling, a Hubbard U or long-range dispersion forces. VASP gives the energies, forces and stresses, and our own optimiser moves the atoms and the cell, with the stress corrected for the finite cutoff. In our tests, runs on one structure settled in states up to 0.17 eV per atom apart, and volumes were up to 8% too small."}, "values": {"volume_Å3_per_atom": 13.22, "density_g_per_cm3": 3.93, "formation_energy_eV_per_atom": -3.708, "band_gap_eV": 7.23, "least_direct_gap_eV": 7.23, "magnetic_order": "none"}, "structure": {"cell": {"a": 7.487, "b": 16.886, "c": 7.793, "beta": 104.97}, "sites": [["Sr", "2a", 0.1575, 0, 0.1631], ["Sr", "2a", 0.1497, 0.67, 0.6597], ["Sr", "2a", 0.1682, 0.335, 0.6656], ["Sr", "2a", 0.1824, 0.6802, 0.1681], ["Sr", "2a", 0.2144, 0.0184, 0.683], ["Sr", "2a", 0.2321, 0.3544, 0.1829], ["Mg", "2a", 0.327, 0.8599, 0.4566], ["Mg", "2a", 0.3273, 0.8574, 0.9561], ["Mg", "2a", 0.332, 0.1938, 0.9599], ["Mg", "2a", 0.3389, 0.193, 0.4559], ["Mg", "2a", 0.339, 0.525, 0.4623], ["Mg", "2a", 0.3431, 0.5256, 0.9585], ["F", "2a", 0.0902, 0.9198, 0.8725], ["F", "2a", 0.0967, 0.5843, 0.3862], ["F", "2a", 0.0991, 0.9247, 0.4278], ["F", "2a", 0.1009, 0.2593, 0.9269], ["F", "2a", 0.1136, 0.2602, 0.3754], ["F", "2a", 0.112, 0.5889, 0.9137], ["F", "2a", 0.1613, 0.7659, 0.4278], ["F", "2a", 0.1715, 0.1006, 0.4014], ["F", "2a", 0.1729, 0.434, 0.903], ["F", "2a", 0.178, 0.099, 0.9387], ["F", "2a", 0.2125, 0.4263, 0.4463], ["F", "2a", 0.2101, 0.7565, 0.9097], ["F", "2a", 0.276, 0.1913, 0.6924], ["F", "2a", 0.2789, 0.8594, 0.1948], ["F", "2a", 0.3375, 0.5476, 0.71], ["F", "2a", 0.3496, 0.5074, 0.2118], ["F", "2a", 0.3818, 0.8714, 0.7192], ["F", "2a", 0.3816, 0.2077, 0.2188], ["F", "2a", 0.4203, 0.9729, 0.4561], ["F", "2a", 0.4237, 0.9686, 0.0049], ["F", "2a", 0.4305, 0.3059, 0.9508], ["F", "2a", 0.4344, 0.6345, 0.4463], ["F", "2a", 0.4509, 0.2988, 0.5234], ["F", "2a", 0.4519, 0.6305, 0.0381]], "relaxed_in": "MS2", "starting_structure": "a measured one from the Crystallography Open Database", "before_relaxation": {"space_group": "P2_1", "cell": {"a": 7.493, "b": 16.925, "c": 7.825, "beta": 105.04}, "sites": [["Sr", "2a", 0.1619, 0, 0.1651], ["Sr", "2a", 0.1635, 0.6701, 0.6649], ["Sr", "2a", 0.1692, 0.3342, 0.6655], ["Sr", "2a", 0.1836, 0.6773, 0.1689], ["Sr", "2a", 0.2084, 0.0159, 0.6802], ["Sr", "2a", 0.2217, 0.3509, 0.1805], ["Mg", "2a", 0.329, 0.8571, 0.4579], ["Mg", "2a", 0.3296, 0.8553, 0.9568], ["Mg", "2a", 0.3317, 0.1908, 0.9597], ["Mg", "2a", 0.3367, 0.1904, 0.4568], ["Mg", "2a", 0.3366, 0.5228, 0.4621], ["Mg", "2a", 0.3408, 0.523, 0.9577], ["F", "2a", 0.0934, 0.9186, 0.8749], ["F", "2a", 0.0952, 0.5835, 0.3906], ["F", "2a", 0.0993, 0.922, 0.4246], ["F", "2a", 0.1006, 0.2561, 0.9221], ["F", "2a", 0.1079, 0.2565, 0.3804], ["F", "2a", 0.1103, 0.5874, 0.9095], ["F", "2a", 0.1631, 0.7637, 0.4274], ["F", "2a", 0.1717, 0.0972, 0.4035], ["F", "2a", 0.1715, 0.4314, 0.9036], ["F", "2a", 0.1778, 0.0958, 0.9344], ["F", "2a", 0.2035, 0.4248, 0.4416], ["F", "2a", 0.2036, 0.7564, 0.9114], ["F", "2a", 0.2838, 0.1893, 0.6962], ["F", "2a", 0.2872, 0.8586, 0.1963], ["F", "2a", 0.3337, 0.5418, 0.7102], ["F", "2a", 0.3437, 0.5101, 0.2099], ["F", "2a", 0.3753, 0.867, 0.719], ["F", "2a", 0.3776, 0.2042, 0.2174], ["F", "2a", 0.4252, 0.97, 0.4613], ["F", "2a", 0.4286, 0.966, 0.0008], ["F", "2a", 0.4302, 0.3029, 0.9537], ["F", "2a", 0.4351, 0.6329, 0.4534], ["F", "2a", 0.4467, 0.297, 0.5192], ["F", "2a", 0.4481, 0.6293, 0.0251]]}}, "measured": ["Measured at 298 K: a = 7.493 Å, b = 16.925 Å, c = 7.825 Å and β = 105.04° (Ishizawa et al., Acta Crystallographica C, 2001; COD 2012071). The relaxed volume is 0.7% smaller. In the measured cell, the relaxed fractional coordinates put every atom within 0.11 Å of its measured place."], "notes_on_the_results": {"notes": ["Relaxed SrMgF₄: space group P2_1, 72 atoms in the primitive cell, 13.22 Å³ per atom, 3.93 g/cm³", "Neighbours: Sr1 and Sr3 have 9 F at 2.39 to 2.70 Å. Sr2 has 8 F (7 at 2.38 to 2.61 and 1 at 3.08 Å) [1 more F at 3.29 Å]. Sr4 has 10 F (7 at 2.44 to 2.62 and 3 at 2.95 to 3.16 Å) [1 more F at 3.73 Å]. Sr5 has 10 F at 2.49 to 3.16 Å [2 more F at 3.43 to 3.46 Å]. Sr6 has 10 F at 2.42 to 2.89 Å. Mg1, Mg2, Mg3, Mg4, Mg5 and Mg6 have 6 F at 1.90 to 2.04 Å [MgF₆ octahedron, angles 77 to 102°]. F1, F2, F3, F4, F5, F6, F7, F8 and F9 have 1 Mg at 1.98 to 2.02 Å and 3 Sr at 2.44 to 2.66 Å. F10 has 1 Mg at 1.95 Å and 3 Sr (1 at 2.45, 1 at 2.49 and 1 at 2.95 Å). F11 and F12 have 1 Mg at 1.90 to 1.91 Å and 2 Sr at 2.38 to 2.44 Å. F13, F14 and F22 have 2 Mg at 1.94 to 2.02 Å (137 to 160° apart) and 2 Sr (1 at 2.53 to 2.60 and 1 at 2.95 to 3.10 Å). F15, F18 and F24 have 2 Mg at 1.94 to 1.98 Å (140 to 158° apart) and 1 Sr at 2.47 to 2.70 Å. F16 has 2 Mg at 1.99 and 2.00 Å (162° apart) and 3 Sr (1 at 2.72 and 2 at 3.16 Å). F17, F19, F20, F21 and F23 have 2 Mg at 1.93 to 2.04 Å (135 to 154° apart) and 2 Sr at 2.60 to 2.89 Å. The shortest Sr–Mg distance is 3.31 Å, Mg–Mg 3.67 Å and Sr–Sr 3.89 Å.", "Formation energy: −3.708 eV per atom, from fcc Sr (space group Fm-3m), hcp Mg (space group P6_3/mmc) and F₂ molecules.", "Magnetism: no moments survive from a start with parallel spins.", "Band gap (MS2): 7.23 eV, direct, at Γ."]}, "run_times": {"this_calculation": ["The learned potential PET-MAD, first guess at the structure, which DFT may not use (72 atoms): 14 s on 4 vCPUs (Intel Xeon).", "VASP, MS2 single point, 2 runs (72 atoms): 23 min (6 k-points, spin-polarised, light settings) and 26 min (20 k-points) on 16 vCPUs (AMD EPYC).", "The learned potential PET-OMat, finite-difference Hessian to precondition DFT's relaxation (72 atoms): 33 s on 4 vCPUs (Intel Xeon).", "VASP, MS2 relaxation (72 atoms, 6 k-points, 3 steps): 38 min on 16 vCPUs (AMD EPYC).", "VASP, MS2 single point with band energies (72 atoms, 12 k-points, bands at 47 k-points): 95 min on 16 vCPUs (AMD EPYC).", "Together these used 49 vCPU-hours."]}}